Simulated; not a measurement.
{"material": "amorphous SiO₂/largely crystalline HfO₂ with an oxide layer of 50% Ca and 50% Dy", "family": "dipole layers between amorphous silica and largely crystalline hafnia", "design": {"dopant": "Ca", "codopant": "Dy", "share": 50}, "added_cations_1e14_per_cm2": {"Ca": 3.63, "Dy": 3.63}, "method": "Learned potentials made this structure. NEP89 quenched the two films, and PET-MAD relaxed them, and then, with every mass set to 25 u, melted the middle of the stack at 5000 K, held it at 3200 K for 4.5 ps, cooled it to 1400 K in 9 ps and then to 100 K, and relaxed it. r²SCAN in our DFT code at 500 eV (PAW, Γ point, dipole correction) then relaxed it for up to 12 steps, towards 0.12 eV/Å. Atoms tagged 0 stayed where the potentials put them, and those tagged 2 moved as one body. The undoped stacks' and crystalline oxides' values were calculated beforehand in our DFT code, with the same PAW files. A threshold shift is the vacuum step of a blank, which is the same stack with a layer of HfO₂, less this stack's. The learned potential is poor for open 4f shells, so it melted Y in place of Dy, and only the DFT relaxation tells the two apart. There Dy is trivalent, with its 4f electrons held in the core, so their levels are left out of the gap.", "check_against_measurements": "This method missed its check: for six elements, differences between mean shifts were 0.32 V off, where 0.25 was allowed and predicting no change gives 0.44. That supports a large change's direction, and not its size. The other quantities are unchecked. No measured shift was compared for Ca. Measured with Dy alone, in other stacks: about −0.25 V from a 1 nm cap, of which an unknown share reached the interface (Van Elshocht et al., Journal of Vacuum Science and Technology B 27, 209, 2009).", "limits": "There is no silicon channel, gate metal or fixed charge, and the layer was put at the interface by hand. The potentials have no explicit long-range electrostatics. PET-MAD's energies favour large dipoles more than r²SCAN's do, so it probably exaggerates differences between layers. The slab's free faces can set its gap. The melt's height is fixed by an assumed volume for each oxide, which the added thickness mostly repeats.", "note": "This is one small glass. Its step scatters from glass to glass by 0.6 to 1.2 V, depending on the layer, so only the mean of many is a prediction. A state's shares are as our DFT code divides it among the atoms, and another division would give other shares.", "caution": "Some of these results are doubtful; see the notes after them.", "zero_of_the_shifts": "The blank only adds HfO₂ to HfO₂, which should shift nothing, yet its vacuum step lies 0.26 ± 0.05 V from that of the stack with no layer, for an unknown cause. So the zero of these shifts is unsure by about that much, and those from the blank were mostly more negative than the measured ones.", "threshold_shift_of_all_cells_V": {"mean": -0.68, "standard_error": 0.082, "cells": 128, "mean_from_the_stack_with_no_layer": -0.415}, "r2SCAN": {"vacuum_step_hafnia_less_silica_eV": -1.643, "slab_gap_eV": 3.9, "highest_filled_state_shares": {"Si": 0.04, "O": 0.95, "Hf": 0.0, "Dy": 0.0, "Ca": 0.01}, "lowest_empty_state_shares": {"Si": 0.0, "O": 0.39, "Hf": 0.61, "Dy": 0.0, "Ca": 0.0}, "threshold_shift_V": 0.115, "largest_force_left_eV_per_angstrom": 0.119, "dopants": {"Ca": {"effective_coordination_number": 4.72, "oxygen_bond_angstrom": 2.317, "share_of_its_oxygens_on_Si": 0.58, "share_of_its_oxygens_on_Hf": 0.47}, "Dy": {"effective_coordination_number": 5.49, "oxygen_bond_angstrom": 2.255, "share_of_its_oxygens_on_Si": 0.55, "share_of_its_oxygens_on_Hf": 0.59}}, "Si_O_Si_bridges": 39, "oxygens_on_one_Si": 18, "O_O_bonds": 0}, "structure_from_the_learned_potentials": {"cell_angstrom": [10.5, 10.5, 29.0], "elements": "Si O O O O O O O O O Si O Si O O Si Si Si O O O O Si O O O O O Si O O Si O O O Si Si O O O O O O O O Si O Si O O Si Si Si O Si Si Si Si O O Si O O Si O O O Si O O Si O O O Hf Hf Hf O O Hf Hf O O O O Hf O O O Hf O O Hf O O O Hf O O Hf Hf Hf O Hf O O O O Hf O Hf O O O Hf Hf O O O O Hf O Hf O Hf O O O O Hf O O O O O O O Hf O O O O Hf Hf O O Dy Ca O O Dy O O Ca Dy Ca Dy O Ca O O O", "tags": "101111111000101100001001001001001111110001001000101111111000110011000111211211111111222211121212121221211221222221112122212122121222112111211222111111111111111111", "positions_angstrom": [[8.549, 7.168, 12.691], [1.604, 3.578, 8.728], [7.977, 9.807, 10.058], [2.573, 2.747, 11.101], [5.659, 10.027, 16.14], [3.545, 7.762, 9.242], [6.983, 1.532, 15.031], [7.968, 5.689, 12.708], [5.439, 9.178, 10.643], [5.848, 6.997, 9.091], [1.526, 3.075, 7.195], [8.261, 9.441, 5.464], [9.248, 2.106, 11.284], [1.726, 1.472, 7.13], [10.072, 7.05, 11.992], [0.842, 8.06, 11.752], [8.939, 3.014, 6.11], [4.393, 4.19, 7.137], [9.164, 0.213, 7.587], [5.529, 4.785, 6.079], [1.069, 1.034, 9.678], [5.599, 0.946, 6.293], [9.341, 0.075, 5.97], [9.613, 1.1, 12.428], [7.541, 5.536, 7.649], [2.897, 3.779, 6.532], [2.767, 4.751, 12.779], [0.413, 10.182, 5.708], [8.28, 0.438, 8.908], [2.204, 7.189, 11.894], [4.138, 5.215, 8.37], [7.196, 8.347, 6.096], [8.962, 1.628, 9.75], [6.623, 0.099, 12.472], [0.826, 9.188, 12.927], [1.736, 9.42, 14.268], [1.495, 9.962, 9.539], [7.618, 8.307, 12.069], [1.435, 9.415, 7.948], [3.192, 10.084, 6.06], [8.231, 4.339, 5.407], [0.738, 10.135, 15.329], [5.116, 2.912, 7.833], [6.744, 0.899, 8.623], [8.391, 6.708, 9.777], [7.1, 5.345, 6.089], [7.702, 2.66, 7.134], [7.386, 6.855, 8.592], [2.943, 9.98, 10.282], [7.171, 6.848, 5.409], [1.359, 2.599, 10.072], [4.414, 6.403, 9.405], [2.933, 3.088, 12.671], [8.441, 10.082, 16.16], [4.204, 9.223, 9.617], [6.908, 9.548, 11.281], [7.075, 0.386, 16.212], [1.708, 10.411, 6.691], [7.702, 8.119, 7.626], [9.097, 1.572, 5.319], [3.408, 6.148, 12.276], [1.819, 2.685, 13.783], [4.488, 10.1, 8.289], [6.295, 1.896, 7.431], [0.627, 8.858, 10.361], [2.172, 7.949, 14.753], [5.653, 8.899, 6.114], [4.717, 10.113, 6.68], [10.487, 3.394, 6.621], [0.036, 3.167, 10.868], [4.96, 5.855, 14.783], [4.254, 5.876, 10.926], [4.728, 6.069, 23.681], [1.091, 6.115, 20.053], [5.03, 9.493, 18.168], [6.167, 9.572, 22.155], [0.258, 2.665, 18.112], [6.758, 2.55, 19.988], [3.777, 5.77, 15.976], [7.778, 0.678, 19.576], [2.375, 7.903, 19.528], [4.03, 3.784, 18.577], [8.607, 4.642, 15.141], [6.24, 7.902, 18.116], [2.287, 6.071, 23.63], [0.917, 2.571, 22.149], [9.979, 9.571, 23.681], [5.052, 0.822, 21.863], [3.575, 6.243, 19.485], [7.601, 4.391, 19.507], [1.563, 0.942, 17.835], [10.301, 7.821, 21.867], [8.205, 6.47, 15.666], [5.054, 7.82, 21.868], [4.238, 2.084, 15.997], [10.303, 4.322, 21.865], [2.512, 0.656, 19.574], [2.287, 2.571, 23.622], [0.36, 2.643, 16.175], [8.833, 4.319, 23.258], [6.17, 2.571, 22.159], [10.305, 5.951, 18.348], [9.979, 6.07, 23.681], [7.71, 7.762, 19.488], [3.677, 9.42, 19.732], [5.053, 4.32, 21.867], [2.328, 0.818, 21.668], [1.491, 2.576, 19.95], [0.918, 6.072, 22.155], [2.287, 9.574, 23.628], [3.581, 4.318, 23.255], [7.538, 2.573, 23.637], [7.581, 4.316, 21.674], [6.331, 9.663, 19.949], [2.548, 4.513, 19.627], [2.164, 6.966, 16.371], [7.58, 0.826, 21.674], [9.434, 1.354, 18.761], [7.58, 7.82, 21.673], [4.728, 9.57, 23.679], [3.581, 0.819, 23.253], [8.848, 7.699, 14.229], [6.167, 6.069, 22.157], [6.821, 1.041, 17.738], [3.582, 7.819, 23.256], [7.537, 9.574, 23.628], [8.799, 9.386, 19.31], [2.331, 4.322, 21.669], [1.179, 9.622, 20.002], [8.832, 7.82, 23.257], [9.981, 2.569, 23.678], [10.301, 0.82, 21.863], [3.02, 10.386, 14.157], [0.413, 6.01, 16.142], [4.728, 2.568, 23.681], [1.027, 7.708, 17.978], [8.117, 3.173, 11.735], [5.212, 2.528, 17.609], [7.538, 6.072, 23.63], [6.353, 5.975, 19.964], [8.705, 7.021, 17.507], [2.33, 7.82, 21.673], [0.918, 9.571, 22.153], [8.833, 0.82, 23.258], [6.192, 6.595, 15.605], [9.306, 4.098, 18.42], [5.086, 0.708, 13.964], [0.343, 4.245, 14.707], [5.494, 4.433, 14.365], [8.899, 6.137, 19.839], [7.292, 3.613, 13.725], [1.348, 4.522, 18.06], [6.498, 4.242, 17.783], [9.17, 10.15, 13.963], [5.13, 6.015, 17.949], [9.075, 5.014, 10.763], [2.132, 1.481, 15.608], [4.366, 6.68, 13.489], [10.252, 9.82, 17.612], [4.298, 0.995, 18.6], [3.563, 8.087, 17.58], [4.356, 2.407, 12.941]]}, "structure_after_r2SCAN": {"cell_angstrom": [10.5, 10.5, 29.0], "elements": "Si O O O O O O O O O Si O Si O O Si Si Si O O O O Si O O O O O Si O O Si O O O Si Si O O O O O O O O Si O Si O O Si Si Si O Si Si Si Si O O Si O O Si O O O Si O O Si O O O Hf Hf Hf O O Hf Hf O O O O Hf O O O Hf O O Hf O O O Hf O O Hf Hf Hf O Hf O O O O Hf O Hf O O O Hf Hf O O O O Hf O Hf O Hf O O O O Hf O O O O O O O Hf O O O O Hf Hf O O Dy Ca O O Dy O O Ca Dy Ca Dy O Ca O O O", "tags": "101111111000101100001001001001001111110001001000101111111000110011000111211211111111222211121212121221211221222221112122212122121222112111211222111111111111111111", "positions_angstrom": [[8.568, 7.17, 12.601], [1.604, 3.578, 8.728], [7.989, 9.787, 10.027], [2.638, 2.823, 11.041], [5.728, 10.136, 16.007], [3.545, 7.763, 9.221], [7.033, 1.624, 14.896], [8.011, 5.685, 12.622], [5.436, 9.174, 10.632], [5.848, 6.997, 9.091], [1.526, 3.075, 7.195], [8.261, 9.441, 5.464], [9.272, 2.125, 11.251], [1.726, 1.472, 7.13], [10.099, 7.059, 11.931], [0.861, 8.071, 11.7], [8.939, 3.014, 6.11], [4.393, 4.19, 7.137], [9.164, 0.213, 7.587], [5.529, 4.785, 6.079], [1.101, 1.046, 9.685], [5.599, 0.946, 6.293], [9.341, 0.075, 5.97], [9.649, 1.154, 12.418], [7.541, 5.536, 7.649], [2.897, 3.779, 6.532], [2.814, 4.81, 12.781], [0.413, 10.182, 5.708], [8.28, 0.438, 8.908], [2.223, 7.212, 11.843], [4.138, 5.215, 8.37], [7.196, 8.347, 6.096], [8.993, 1.616, 9.732], [6.678, 0.129, 12.402], [0.847, 9.215, 12.86], [1.786, 9.47, 14.18], [1.501, 9.971, 9.526], [7.603, 8.299, 12.028], [1.435, 9.415, 7.948], [3.192, 10.084, 6.06], [8.231, 4.339, 5.407], [0.804, 10.202, 15.236], [5.116, 2.912, 7.833], [6.744, 0.899, 8.623], [8.385, 6.725, 9.781], [7.1, 5.345, 6.089], [7.702, 2.66, 7.134], [7.386, 6.855, 8.592], [2.942, 9.966, 10.287], [7.171, 6.848, 5.409], [1.394, 2.61, 10.065], [4.415, 6.407, 9.387], [3.001, 3.152, 12.608], [8.498, 10.17, 16.035], [4.2, 9.22, 9.608], [6.914, 9.543, 11.239], [7.143, 0.491, 16.079], [1.708, 10.411, 6.691], [7.702, 8.119, 7.626], [9.097, 1.572, 5.319], [3.441, 6.2, 12.241], [1.85, 2.713, 13.66], [4.488, 10.1, 8.289], [6.295, 1.896, 7.431], [0.615, 8.871, 10.322], [2.226, 8.001, 14.664], [5.653, 8.899, 6.114], [4.717, 10.113, 6.68], [10.487, 3.394, 6.621], [0.071, 3.169, 10.862], [5.022, 5.944, 14.678], [4.271, 5.874, 10.901], [4.84, 6.211, 23.511], [1.183, 6.246, 19.893], [5.085, 9.594, 18.01], [6.278, 9.714, 21.984], [0.349, 2.795, 17.96], [6.835, 2.688, 19.826], [3.842, 5.855, 15.864], [7.863, 0.808, 19.408], [2.454, 8.034, 19.35], [4.13, 3.923, 18.42], [8.636, 4.638, 15.027], [6.292, 8.025, 17.966], [2.398, 6.213, 23.46], [1.028, 2.713, 21.979], [10.09, 9.712, 23.511], [5.164, 0.964, 21.693], [3.66, 6.378, 19.321], [7.68, 4.522, 19.344], [1.654, 1.072, 17.684], [10.413, 7.963, 21.696], [8.292, 6.469, 15.563], [5.165, 7.962, 21.698], [4.299, 2.174, 15.878], [10.414, 4.464, 21.695], [2.61, 0.789, 19.414], [2.398, 2.713, 23.452], [0.446, 2.758, 16.036], [8.944, 4.461, 23.088], [6.281, 2.712, 21.989], [10.36, 6.074, 18.227], [10.09, 6.212, 23.511], [7.782, 7.893, 19.312], [3.759, 9.544, 19.579], [5.164, 4.461, 21.697], [2.44, 0.96, 21.497], [1.586, 2.721, 19.782], [1.029, 6.213, 21.985], [2.398, 9.716, 23.458], [3.692, 4.46, 23.085], [7.649, 2.715, 23.467], [7.692, 4.458, 21.504], [6.419, 9.796, 19.783], [2.641, 4.651, 19.452], [2.18, 6.985, 16.251], [7.692, 0.968, 21.504], [9.521, 1.492, 18.611], [7.691, 7.962, 21.503], [4.839, 9.712, 23.508], [3.692, 0.961, 23.082], [8.883, 7.709, 14.133], [6.278, 6.211, 21.987], [6.915, 1.189, 17.578], [3.693, 7.961, 23.086], [7.649, 9.716, 23.458], [8.872, 9.516, 19.141], [2.442, 4.464, 21.498], [1.269, 9.759, 19.827], [8.943, 7.962, 23.087], [10.092, 2.711, 23.508], [10.413, 0.962, 21.693], [3.072, 10.428, 14.042], [0.377, 6.11, 15.977], [4.839, 2.71, 23.511], [1.074, 7.81, 17.818], [8.13, 3.196, 11.638], [5.298, 2.65, 17.457], [7.649, 6.214, 23.46], [6.442, 6.109, 19.796], [8.73, 7.107, 17.396], [2.441, 7.962, 21.502], [1.029, 9.713, 21.983], [8.944, 0.962, 23.087], [6.269, 6.66, 15.493], [9.404, 4.22, 18.299], [5.14, 0.737, 13.857], [0.36, 4.3, 14.518], [5.516, 4.519, 14.238], [8.985, 6.272, 19.721], [7.298, 3.637, 13.618], [1.447, 4.681, 17.876], [6.597, 4.373, 17.622], [9.209, 10.141, 13.867], [5.209, 6.131, 17.792], [9.12, 5.01, 10.686], [2.199, 1.556, 15.479], [4.419, 6.796, 13.406], [10.346, 9.946, 17.472], [4.398, 1.122, 18.46], [3.598, 8.206, 17.418], [4.421, 2.462, 12.87]]}, "notes_on_the_results": {"known_limit": "Where our DFT code holds a lanthanide's 4f shell in the core, it uses pslibrary's PAW files with an added f projector. That projector was set by agreement with VASP, so a repeat in VASP isn't wholly independent. "}, "run_times": ["melt and quench of 2 cells with the learned potential PET-MAD, 64 runs (162 atoms): 2,986 to 5,353 s each on 4 vCPUs (AMD EPYC, Intel Xeon).", "r²SCAN relaxation in our DFT code, 128 runs (162 atoms): 137 to 1,012 s each on 16 vCPUs (AMD EPYC, Intel Xeon).", "HSE06 single point in our DFT code, 4 runs (162 atoms): 480 to 729 s each on 16 vCPUs (AMD EPYC)."]}